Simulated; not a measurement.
{"formula": "C13H20N2O5", "space_group": "C2/c", "property": "relaxed structure and formation energy", "method": {"name": "r²SCAN+rVV10", "program": "dft", "known_error": "On molecular and organic crystals with hydrogen in our tests, none with a Hubbard U, it put 14 formation energies 0.1 eV per atom below their measured enthalpies, and made volumes 5% too small, on average. Its competing phases and elements may have used any of our builds. Put on one zero, their energies agreed within 0.13 meV per atom in nine of ten, but about one magnetic run in fifty ended in another state."}, "notes": ["The hull is built from a list of measured and predicted phases of these elements, in the same method. Most of those were relaxed by a learned potential and then loosely by DFT, which in a few left the potential's cell as it was.", "The formation energy leaves out zero-point energy, which matters with so much hydrogen, and in our tests those of compounds rich in N–H bonds lay 0.06 to 0.19 eV per atom below their measured enthalpies.", "The cohesive energy is relative to free atoms, and not to free molecules.", "An organic compound can lie far above the hull and still keep, since its bonds change only over high barriers.", "The groups are judged by their atoms' distances, and leave out bonds to metals.", "A label such as C1 counts that element's sites, in the structure's order.", "The formation energy is relative to graphite, H₂ molecules, O₂ molecules and N₂ molecules.", "Our list of phases has no other structure of this formula, so none was compared.", "In a crystal of molecules, the gap in r²SCAN+rVV10 was typically 35 to 45% narrower than by G₀W₀ in our tests."], "values": {"formation_energy_eV_per_atom": -0.335, "energy_above_hull_meV_per_atom": 174, "cohesive_energy_eV_per_atom": 4.6, "band_gap_eV": 3.3, "gap_is_direct": false, "least_direct_gap_eV": 3.33, "density_g_per_cm3": 1.41, "volume_Å3_per_atom": 8.36, "magnetic_order": "none", "covalent_groups_of_non_metals_per_formula_unit": {"C13H20N2O5": 1}, "dimensions_of_bonding": 0, "is_polar": false, "nearest_neighbours_Å": {"H–N": 1.02, "C–H": 1.08, "C–O": 1.22, "C–C": 1.33}, "neighbours": {"C1": "1 O at 1.25 Å and 2 N at 1.35 Å", "C2": "3 H at 1.09 Å and 1 C at 1.49 Å", "C3": "2 H at 1.09 Å (107° apart), 1 N at 1.45 Å and 1 C at 1.52 Å (N–C–C 114°)", "C4": "2 H at 1.09 Å (110° apart), 1 O at 1.44 Å and 1 C at 1.52 Å (O–C–C 111°)", "C5": "3 C (1 at 1.33 and 2 at 1.49 Å)", "C6": "2 O at 1.22 and 1.34 Å (124° apart) and 1 C at 1.49 Å", "C7": "2 H at 1.08 Å (118° apart) and 1 C at 1.33 Å", "H1, H3, H4, H5, H6, H7, H8, H9 and H10": "1 C at 1.08 to 1.09 Å", "H2": "1 N at 1.02 Å, facing 1 O at 1.89 Å (N–H···O 150°)", "O1 and O3": "1 C at 1.22 to 1.25 Å", "O2": "2 C at 1.34 and 1.44 Å (118° apart)", "N": "1 H at 1.02 Å and 2 C at 1.35 and 1.45 Å (C–N–C 122°)"}, "lowest_mixture_of_other_formulas": [{"formula": "NH3·H2O", "space_group": "Pbca", "share_of_atoms": 0.35, "formation_energy_eV_per_atom": -0.675}, {"formula": "C", "share_of_atoms": 0.3}, {"formula": "H2O", "space_group": "R-3", "share_of_atoms": 0.225, "formation_energy_eV_per_atom": -1.067, "structure_is_from": "the Materials Project"}, {"formula": "CH4", "space_group": "I-43m", "share_of_atoms": 0.125, "formation_energy_eV_per_atom": -0.258, "structure_is_from": "the Materials Project"}], "energy_above_that_mixture_meV_per_atom": 174}, "structure": {"cell": {"a": 20.384, "b": 4.536, "c": 16.378, "beta": 117.99}, "sites": [["C", "4e", 0, 0.1289, 0.25], ["C", "8f", 0.0612, 0.2444, 0.0971], ["C", "8f", 0.1322, 0.1103, 0.3636], ["C", "8f", 0.1341, 0.2614, 0.4475], ["C", "8f", 0.1402, 0.2831, 0.1176], ["C", "8f", 0.1696, 0.0934, 0.0679], ["C", "8f", 0.186, 0.4812, 0.1774], ["H", "8f", 0.0233, 0.2703, 0.0235], ["H", "8f", 0.0574, 0.2518, 0.8003], ["H", "8f", 0.0467, 0.4026, 0.1361], ["H", "8f", 0.0514, 0.0223, 0.1151], ["H", "8f", 0.0922, 0.4342, 0.4267], ["H", "8f", 0.1461, 0.2766, 0.3257], ["H", "8f", 0.175, 0.0598, 0.8861], ["H", "8f", 0.1676, 0.3749, 0.7156], ["H", "8f", 0.1892, 0.3527, 0.4906], ["H", "8f", 0.2426, 0.5051, 0.1894], ["O", "4e", 0, 0.4044, 0.25], ["O", "8f", 0.1144, 0.0599, 0.5005], ["O", "8f", 0.2343, 0.0761, 0.0849], ["N", "8f", 0.0618, 0.0286, 0.8036]], "relaxed_in": "r²SCAN+rVV10", "before_relaxation": {"source": "a measured one from the Crystallography Open Database", "space_group": "C2/c", "cell": {"a": 20.618, "b": 4.622, "c": 16.874, "beta": 117.45}, "sites": [["C", "4e", 0, 0.1187, 0.25], ["C", "8f", 0.0647, 0.2516, 0.0963], ["C", "8f", 0.129, 0.0979, 0.3623], ["C", "8f", 0.1305, 0.2443, 0.4428], ["C", "8f", 0.14, 0.2808, 0.1131], ["C", "8f", 0.1674, 0.0962, 0.0623], ["C", "8f", 0.1879, 0.4681, 0.1739], ["H", "8f", 0.0319, 0.2996, 0.0338], ["H", "8f", 0.0555, 0.221, 0.8], ["H", "8f", 0.0555, 0.3834, 0.1355], ["H", "8f", 0.0557, 0.0519, 0.1083], ["H", "8f", 0.0953, 0.4069, 0.423], ["H", "8f", 0.141, 0.2428, 0.3277], ["H", "8f", 0.1676, 0.0521, 0.8828], ["H", "8f", 0.1726, 0.4119, 0.7078], ["H", "8f", 0.1799, 0.3248, 0.4801], ["H", "8f", 0.2367, 0.4792, 0.1824], ["O", "4e", 0, 0.3886, 0.25], ["O", "8f", 0.1121, 0.0457, 0.4957], ["O", "8f", 0.2303, 0.0748, 0.0783], ["N", "8f", 0.0598, 0.0362, 0.8035]]}}, "measured": ["Measured at 150 K: a = 20.618 Å, b = 4.622 Å, c = 16.874 Å and β = 117.45° (Zhang et al., Organic & biomolecular chemistry, 2011; COD 7151675). The relaxed volume is 6.3% smaller. In the measured cell, the relaxed fractional coordinates put every atom but H within 0.12 Å of its measured place, and every H within 0.27 Å. A measured place of H is often rough, above all where it was found with X-rays, which hardly see H and put it too near the atom that it is bonded to."], "notes_on_the_results": {"notes": ["DFT reaches this structure both by itself and after a learned potential has taken the relaxation's first steps. No distortion of lower symmetry was looked for, except any that an order of spins or orbitals brings, so the crystal may be unstable against one.", "Its volume ends 6% smaller than in the measured structure from which it began. The calculation leaves out thermal and zero-point expansion.", "The strongest bonds, judged by their lengths, form separate C₁₃H₂₀O₅N₂ groups, and the shortest contact between those is H–O at 1.89 Å. Between atoms other than H it is O–N at 2.82 Å.", "No moments survive from a start with parallel spins.", "The band gap is indirect, from the zone-boundary point k = (0.5, 0.5, −0.5) to the zone-boundary point k = (1, 0, 0). The least direct gap lies at the zone-boundary point k = (1, 0, 0). Here k is in the reciprocal axes of the conventional cell."]}, "run_times": {"relaxation_and_ground_state": ["The learned potential PET-MAD, first guess at the structure, which DFT may not use (80 atoms): 24 s on 4 vCPUs (Intel Xeon).", "r²SCAN+rVV10 single point, 2 runs (80 atoms, 24 k-points, spin-polarised): 13 to 16 s each on 16 vCPUs (AMD EPYC).", "r²SCAN+rVV10 relaxation, 4 runs (80 atoms): from 14 s (12 k-points, 6 steps) to 36 s (24 k-points, 16 steps) on 16 vCPUs (AMD EPYC), summing to 88 s.", "r²SCAN+rVV10 single point with band energies, 2 runs (80 atoms, 24 k-points, bands at 35 k-points): 14 to 17 s each on 16 vCPUs (AMD EPYC).", "Together these used 41 vCPU-minutes."]}}